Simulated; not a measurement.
{"formula": "CrSn2Se4", "space_group": "Pbam", "property": "magnetic ground state among collinear orders", "method": {"name": "r²SCAN", "program": "dft", "known_error": "On metals of V to Ni other than oxides and halides in our tests, it told rightly whether a magnet has a net moment or is an antiferromagnet in 82 of 96, made strong magnets' net moments 14% too large on average, and gave moments to 13 of 22 that have no magnetic order. Its competing phases and elements may have used any of our builds. Put on one zero, their energies agreed within 0.13 meV per atom in nine of ten, but about one magnetic run in fifty ended in another state."}, "notes": ["The moments are spins alone, and a site's is that within a sphere whose radius is about 0.4 of its atom's shortest bond.", "A label such as Se1 counts that element's sites, in the structure's order.", "The values with spin–orbit coupling rest on a further run, with no atom moved and the spins started along c. All the others leave it out.", "The polarisation is averaged over about 0.1 eV.", "Moments that are too large can reverse the polarisation's sign, as they do in iron.", "In our tests r²SCAN made most magnetic metals' net moments too large, a few by over half. A weak moment can be several times too large, and even a large one may not be real.", "Without a U, r²SCAN can turn an insulating sulfide or selenide with moments into a metal, as r²SCAN did GaV₄S₈ in our tests, though most such metals had no gap in HSE06 either."], "caution": "Some of these results are doubtful; see the notes after them.", "values": {"magnetic_order": "ferromagnetic", "kind_of_order_is_decided_in_this_method": true, "net_moment_μB_per_formula_unit": 2.56, "magnetisation_T": 0.17, "site_moments_μB": {"Cr": 2.89, "Se1": -0.08, "Se2": -0.12}, "spin_polarisation_at_fermi_level_percent": 30, "with_spin_orbit": {"sizes_of_spin_moments_μB": {"Cr": 2.89}, "net_spin_moment_μB_per_formula_unit": 2.53}, "without_it_on_the_same_k_points": {"sizes_of_spin_moments_μB": {"Cr": 2.88}, "net_spin_moment_μB_per_formula_unit": 2.51}, "list_of_orders": [{"order": "parallel spins", "energy_meV_per_magnetic_atom": 0}, {"order": "spins opposed in none of the Cr–Cr pairs at 3.88 Å and 2/3 at 7.30 Å", "energy_meV_per_magnetic_atom": 9.0}, {"order": "spins opposed in none of the Cr–Cr pairs at 3.88 Å and 1/3 at 7.30 Å", "energy_meV_per_magnetic_atom": 11.6}, {"order": "spins opposed in all of the Cr–Cr pairs at 3.88 Å and 2/3 at 7.30 Å", "energy_meV_per_magnetic_atom": 45}]}, "structure": {"cell": {"a": 7.295, "b": 12.659, "c": 3.882}, "sites": [["Cr", "2a", 0, 0, 0], ["Sn", "4h", 0.1382, 0.3512, 0.5], ["Se", "4g", 0.1133, 0.8102, 0], ["Se", "4h", 0.2182, 0.0504, 0.5]], "relaxed_in": "r²SCAN", "starting_structure": "a calculated one from the Alexandria database"}, "ground_state": {"method": "r²SCAN", "program": "dft", "energy_above_hull_meV_per_atom": 77}, "notes_on_the_results": {"notes": ["By their coarse meshes of k-points, the list's energies can be several meV off.", "This is the lowest state found from nine collinear starts. The list's distances and energies, per Cr, are from rougher runs with fewer k-points, on the structure relaxed from parallel spins. With the two compared states relaxed and with the full k-points, the best other state lies 15.4 meV per Cr higher. The list leaves out further states, from +17.3 up."]}}